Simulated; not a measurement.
{"material": "amorphous SiO₂/largely crystalline HfO₂ with an oxide layer of 50% Al and 50% Sc", "family": "dipole layers between amorphous silica and largely crystalline hafnia", "design": {"dopant": "Sc", "codopant": "Al", "share": 50}, "added_cations_1e14_per_cm2": {"Al": 3.63, "Sc": 3.63}, "method": "Learned potentials made this structure. NEP89 quenched the two films, and PET-MAD relaxed them, and then, with every mass set to 25 u, melted the middle of the stack at 5000 K, held it at 3200 K for 4.5 ps, cooled it to 1400 K in 9 ps and then to 100 K, and relaxed it. r²SCAN at 500 eV (PAW, Γ point, dipole correction) then relaxed it for up to 12 steps, towards 0.12 eV/Å. Atoms tagged 0 stayed where the potentials put them, and those tagged 2 moved as one body. The undoped stacks' and crystalline oxides' values were calculated beforehand in the DFT code, with the same PAW files. A threshold shift is the vacuum step of a blank, which is the same stack with a layer of HfO₂, less this stack's.", "check_against_measurements": "This method missed its check: for six elements, differences between mean shifts were 0.32 V off, where 0.25 was allowed and predicting no change gives 0.44. That supports a large change's direction, and not its size. The other quantities are unchecked. Measured with Al alone, in other stacks: +40 mV for each 10¹⁴/cm² (Suarez-Segovia et al., IEEE Electron Device Letters), and +0.12 V for 0.56 nm of its oxide (Zheng et al., IEEE Transactions on Electron Devices, 2022). Measured with Sc alone, in other stacks: −0.05 V for a whole film of its oxide, with fixed charge taken out (Adachi et al., ECS Transactions 11(4), 157, 2007).", "limits": "There is no silicon channel, gate metal or fixed charge, and the layer was put at the interface by hand. The potentials have no explicit long-range electrostatics. PET-MAD's energies favour large dipoles more than r²SCAN's do, so it probably exaggerates differences between layers. The slab's free faces can set its gap. The melt's height is fixed by an assumed volume for each oxide, which the added thickness mostly repeats.", "note": "This is one small glass. Its step scatters from glass to glass by 0.6 to 1.2 V, depending on the layer, so only the mean of many is a prediction. A state's shares are as the DFT code divides it among the atoms, and another division would give other shares.", "zero_of_the_shifts": "The blank only adds HfO₂ to HfO₂, which should shift nothing, yet its vacuum step lies 0.26 ± 0.05 V from that of the stack with no layer, for an unknown cause. So the zero of these shifts is unsure by about that much, and those from the blank were mostly more negative than the measured ones. This layer's mean shift is negative from the blank and positive from the stack with no layer, so the calculation doesn't show which way it moves a threshold.", "threshold_shift_of_all_cells_V": {"mean": -0.108, "standard_error": 0.071, "cells": 127, "mean_from_the_stack_with_no_layer": 0.156}, "r2SCAN": {"vacuum_step_hafnia_less_silica_eV": -1.345, "slab_gap_eV": 4.463, "highest_filled_state_shares": {"Si": 0.0, "O": 0.95, "Hf": 0.04, "Al": 0.0, "Sc": 0.0}, "lowest_empty_state_shares": {"Si": 0.01, "O": 0.4, "Hf": 0.4, "Al": 0.0, "Sc": 0.18}, "threshold_shift_V": -0.028, "largest_force_left_eV_per_angstrom": 0.15, "dopants": {"Al": {"effective_coordination_number": 4.21, "oxygen_bond_angstrom": 1.806, "share_of_its_oxygens_on_Si": 0.25, "share_of_its_oxygens_on_Hf": 0.56}, "Sc": {"effective_coordination_number": 4.9, "oxygen_bond_angstrom": 2.085, "share_of_its_oxygens_on_Si": 0.28, "share_of_its_oxygens_on_Hf": 0.67}}, "Si_O_Si_bridges": 43, "oxygens_on_one_Si": 10, "O_O_bonds": 0}, "structure_from_the_learned_potentials": {"cell_angstrom": [10.5, 10.5, 28.0], "elements": "Si Si Si O Si O Si O O O O Si Si Si Si O O Si O Si Si O O Si O Si O O Si O O Si O Si O Si Si O Si Si Si O O O O O O O O Si O O O O Si O O O O O O O O O O O O O O O O O O Hf Hf O O O O O O O O O Hf O O O O O O O O Hf O O O Hf O Hf O O Hf O Hf Hf Hf O O O Hf O O Hf Hf O O Hf O O Hf Hf O O O Hf Hf O O Hf Hf O Hf O O O O Hf Hf O O Hf O O O Al O Sc O O O O O Al Al Sc O O O Sc O Sc O Al", "tags": "10111100011101110101110110100110100001000111000001010100100100000101011121111211211122212221211122121122112222222211222211212111121121211212122111111111111111111111", "positions_angstrom": [[3.062, 7.088, 11.01], [4.583, 10.281, 5.942], [5.759, 6.008, 10.873], [1.195, 10.39, 11.688], [9.851, 10.084, 15.365], [7.09, 6.315, 11.723], [7.96, 3.932, 8.328], [3.571, 0.845, 5.184], [2.392, 4.998, 7.446], [2.735, 10.204, 13.858], [5.898, 6.834, 9.493], [8.654, 6.695, 11.902], [2.43, 1.911, 5.701], [3.35, 2.699, 12.748], [5.269, 2.84, 10.298], [2.761, 0.518, 9.52], [4.439, 0.126, 7.545], [1.49, 0.465, 13.182], [9.932, 1.533, 7.2], [9.532, 3.915, 11.03], [8.075, 1.384, 11.022], [1.842, 6.592, 11.95], [4.771, 2.489, 8.722], [1.893, 9.837, 10.308], [5.55, 4.42, 10.546], [3.667, 1.329, 8.346], [3.115, 6.351, 9.553], [2.744, 3.464, 5.273], [8.448, 7.494, 6.499], [8.909, 7.326, 13.359], [3.136, 4.328, 12.887], [3.612, 7.319, 6.229], [0.006, 8.616, 15.685], [7.721, 10.218, 5.76], [0.664, 5.128, 5.58], [2.115, 6.365, 8.277], [6.062, 6.389, 7.967], [8.46, 4.171, 9.844], [2.249, 4.91, 5.821], [8.604, 1.15, 8.054], [9.87, 1.815, 5.596], [4.097, 2.397, 11.347], [0.652, 9.089, 9.483], [9.265, 7.436, 10.554], [9.361, 3.34, 5.259], [0.924, 1.578, 5.132], [7.606, 2.42, 7.869], [9.434, 7.773, 7.776], [8.337, 8.736, 5.458], [10.205, 7.755, 9.226], [4.711, 6.505, 7.107], [6.602, 1.99, 10.598], [7.852, 10.403, 7.373], [7.993, 0.234, 12.087], [9.651, 4.77, 6.002], [9.295, 4.494, 7.575], [0.668, 6.472, 8.983], [6.132, 10.405, 5.415], [3.072, 6.178, 5.173], [0.636, 3.924, 10.975], [4.128, 8.732, 5.643], [7.008, 7.414, 7.192], [8.808, 6.131, 5.668], [6.715, 4.896, 7.957], [2.352, 7.602, 7.238], [9.742, 0.271, 16.92], [8.712, 0.802, 5.017], [2.965, 8.684, 10.736], [2.51, 1.845, 7.328], [8.831, 0.93, 9.631], [4.483, 6.605, 11.683], [8.983, 2.564, 11.703], [8.735, 1.663, 22.91], [3.468, 6.844, 18.838], [8.373, 10.364, 18.824], [10.26, 5.236, 15.047], [2.189, 8.565, 19.172], [8.704, 3.414, 20.955], [2.146, 5.212, 18.509], [9.41, 5.214, 12.075], [1.05, 8.649, 22.983], [4.708, 8.773, 19.095], [4.102, 2.135, 14.067], [8.104, 2.023, 14.478], [4.859, 5.151, 21.44], [8.738, 8.655, 22.919], [8.702, 10.402, 20.963], [4.791, 3.57, 17.528], [5.979, 3.404, 21.143], [3.489, 1.655, 22.922], [8.707, 6.913, 20.954], [2.162, 1.646, 19.173], [0.734, 6.907, 21.154], [3.283, 3.514, 18.89], [1.805, 10.349, 17.362], [4.49, 5.166, 19.439], [3.49, 8.646, 22.91], [7.448, 6.904, 22.536], [9.946, 1.624, 19.256], [10.115, 5.159, 21.441], [9.795, 5.128, 19.379], [7.349, 3.196, 17.027], [7.443, 3.409, 22.536], [3.455, 6.884, 20.962], [8.587, 6.873, 18.745], [3.249, 10.351, 18.89], [10.115, 8.654, 21.452], [3.449, 10.408, 20.965], [3.45, 3.395, 20.956], [3.488, 5.142, 22.916], [10.115, 1.656, 21.448], [1.048, 1.657, 22.978], [1.045, 5.157, 22.974], [7.446, 10.406, 22.544], [8.968, 6.903, 15.327], [7.375, 8.564, 19.106], [0.727, 3.406, 21.157], [2.199, 10.402, 22.553], [6.299, 8.652, 22.967], [0.728, 10.404, 21.17], [8.602, 3.546, 18.796], [6.006, 1.779, 17.729], [6.294, 5.155, 22.965], [7.615, 7.516, 16.879], [8.735, 5.163, 22.906], [1.012, 4.98, 16.707], [4.391, 0.064, 14.884], [9.92, 8.757, 19.086], [4.675, 1.532, 19.274], [2.198, 6.898, 22.546], [0.843, 8.494, 17.605], [2.426, 4.837, 15.307], [4.858, 1.656, 21.445], [0.291, 0.448, 14.325], [6.296, 1.662, 22.969], [7.48, 1.73, 19.145], [2.074, 3.069, 17.088], [4.866, 8.65, 21.443], [0.741, 1.617, 17.739], [5.974, 10.405, 21.159], [6.744, 10.372, 17.529], [2.199, 3.402, 22.544], [5.98, 6.901, 21.145], [2.398, 7.283, 16.95], [5.951, 0.031, 13.89], [3.768, 5.438, 14.199], [4.4, 1.262, 16.516], [6.215, 5.149, 16.778], [4.976, 6.811, 17.337], [4.72, 9.099, 16.333], [1.848, 2.06, 12.9], [7.405, 5.238, 18.559], [10.174, 6.66, 17.287], [6.104, 8.609, 17.684], [7.619, 0.467, 13.778], [1.082, 4.976, 12.571], [5.012, 4.624, 15.141], [8.421, 9.764, 14.785], [3.883, 7.115, 14.418], [8.646, 3.551, 15.407], [10.04, 3.4, 17.153], [3.769, 3.185, 15.789], [7.689, 5.341, 15.395], [3.932, 7.563, 16.04]]}, "structure_after_r2SCAN": {"cell_angstrom": [10.5, 10.5, 28.0], "elements": "Si Si Si O Si O Si O O O O Si Si Si Si O O Si O Si Si O O Si O Si O O Si O O Si O Si O Si Si O Si Si Si O O O O O O O O Si O O O O Si O O O O O O O O O O O O O O O O O O Hf Hf O O O O O O O O O Hf O O O O O O O O Hf O O O Hf O Hf O O Hf O Hf Hf Hf O O O Hf O O Hf Hf O O Hf O O Hf Hf O O O Hf Hf O O Hf Hf O Hf O O O O Hf Hf O O Hf O O O Al O Sc O O O O O Al Al Sc O O O Sc O Sc O Al", "tags": "10111100011101110101110110100110100001000111000001010100100100000101011121111211211122212221211122121122112222222211222211212111121121211212122111111111111111111111", "positions_angstrom": [[3.039, 7.131, 11.012], [4.583, 10.281, 5.942], [5.764, 5.979, 10.837], [1.075, 10.51, 11.493], [9.902, 10.186, 15.072], [7.079, 6.324, 11.675], [7.96, 3.932, 8.328], [3.571, 0.845, 5.184], [2.392, 4.998, 7.446], [2.569, 10.331, 13.647], [5.837, 6.841, 9.485], [8.652, 6.708, 11.766], [2.43, 1.911, 5.701], [3.337, 2.762, 12.501], [5.306, 2.824, 10.246], [2.764, 0.505, 9.479], [4.439, 0.126, 7.545], [1.382, 0.635, 12.948], [9.932, 1.533, 7.2], [9.577, 3.944, 11.022], [8.114, 1.416, 11.014], [1.91, 6.654, 12.043], [4.771, 2.489, 8.722], [1.879, 9.85, 10.234], [5.542, 4.405, 10.537], [3.667, 1.329, 8.346], [3.105, 6.399, 9.566], [2.744, 3.464, 5.273], [8.448, 7.494, 6.499], [8.98, 7.522, 13.09], [3.255, 4.372, 12.577], [3.612, 7.319, 6.229], [0.222, 8.79, 15.262], [7.721, 10.218, 5.76], [0.664, 5.128, 5.58], [2.115, 6.365, 8.277], [6.062, 6.389, 7.967], [8.478, 4.149, 9.842], [2.249, 4.91, 5.821], [8.604, 1.15, 8.054], [9.87, 1.815, 5.596], [4.107, 2.28, 11.186], [0.69, 9.053, 9.403], [9.224, 7.418, 10.418], [9.361, 3.34, 5.259], [0.924, 1.578, 5.132], [7.606, 2.42, 7.869], [9.434, 7.773, 7.776], [8.337, 8.736, 5.458], [10.227, 7.739, 9.174], [4.711, 6.505, 7.107], [6.663, 2.04, 10.568], [7.852, 10.403, 7.373], [7.95, 0.255, 12.054], [9.651, 4.77, 6.002], [9.295, 4.494, 7.575], [0.667, 6.439, 8.967], [6.132, 10.405, 5.415], [3.072, 6.178, 5.173], [0.666, 4.004, 11.006], [4.128, 8.732, 5.643], [7.008, 7.414, 7.192], [8.808, 6.131, 5.668], [6.715, 4.896, 7.957], [2.352, 7.602, 7.238], [9.878, 0.396, 16.589], [8.712, 0.802, 5.017], [2.951, 8.727, 10.761], [2.51, 1.845, 7.328], [8.868, 0.952, 9.628], [4.471, 6.538, 11.703], [9.027, 2.588, 11.728], [9.161, 1.798, 22.385], [3.762, 6.915, 18.392], [8.68, 10.486, 18.364], [10.567, 5.403, 14.558], [2.605, 8.743, 18.574], [9.131, 3.548, 20.43], [2.494, 5.284, 18.118], [9.366, 5.24, 12.039], [1.476, 8.784, 22.458], [5.124, 8.85, 18.721], [4.13, 2.178, 13.798], [7.776, 1.922, 14.515], [5.286, 5.286, 20.915], [9.165, 8.79, 22.394], [9.128, 10.537, 20.438], [5.135, 3.749, 16.934], [6.405, 3.539, 20.618], [3.915, 1.79, 22.397], [9.134, 7.048, 20.429], [2.574, 1.76, 18.575], [1.161, 7.042, 20.629], [3.683, 3.59, 18.37], [1.98, 10.517, 16.813], [4.901, 5.297, 18.893], [3.917, 8.781, 22.385], [7.875, 7.039, 22.011], [10.328, 1.83, 18.777], [10.541, 5.294, 20.916], [10.193, 5.242, 18.84], [7.626, 3.444, 16.633], [7.87, 3.544, 22.011], [3.882, 7.02, 20.437], [8.942, 6.951, 18.324], [3.719, 10.483, 18.145], [10.541, 8.789, 20.928], [3.876, 10.543, 20.44], [3.876, 3.53, 20.431], [3.915, 5.277, 22.391], [10.542, 1.792, 20.923], [1.474, 1.792, 22.453], [1.472, 5.292, 22.449], [7.873, 10.541, 22.019], [9.175, 7.047, 14.984], [7.774, 8.663, 18.71], [1.153, 3.542, 20.632], [2.626, 10.537, 22.028], [6.726, 8.787, 22.442], [1.154, 10.539, 20.645], [8.943, 3.669, 18.302], [6.355, 1.883, 17.12], [6.72, 5.29, 22.44], [7.787, 7.536, 16.497], [9.162, 5.298, 22.382], [1.317, 5.203, 16.277], [4.236, 0.187, 14.65], [10.294, 8.874, 18.628], [5.108, 1.733, 18.749], [2.625, 7.033, 22.022], [1.153, 8.655, 17.149], [2.642, 5.135, 14.798], [5.284, 1.791, 20.921], [0.137, 0.716, 14.026], [6.722, 1.796, 22.444], [7.83, 1.836, 18.559], [2.352, 3.302, 16.569], [5.293, 8.785, 20.918], [1.07, 1.793, 17.244], [6.4, 10.54, 20.634], [6.93, 10.391, 17.107], [2.625, 3.538, 22.02], [6.407, 7.036, 20.62], [2.529, 7.221, 16.516], [5.853, -0.188, 13.824], [3.988, 5.82, 13.58], [4.508, 1.377, 16.271], [6.511, 5.367, 16.344], [5.234, 7.063, 16.851], [4.314, 9.375, 16.244], [1.814, 2.21, 12.717], [7.734, 5.385, 18.161], [10.411, 6.805, 16.809], [6.462, 8.627, 17.433], [7.479, 0.36, 13.723], [1.135, 5.021, 12.709], [5.226, 4.994, 14.594], [8.457, 9.712, 14.638], [4.039, 7.482, 14.038], [8.765, 3.534, 14.988], [10.278, 3.501, 16.602], [4.017, 3.551, 15.269], [7.993, 5.403, 14.972], [4.034, 7.739, 15.677]]}, "run_times": ["melt and quench of 2 cells with the learned potential PET-MAD, 64 runs (164 atoms): 2,060 to 5,225 s each on 4 vCPUs (AMD EPYC, Intel Xeon).", "r²SCAN relaxation, 128 runs (164 atoms): 98 to 963 s each on 16 vCPUs (AMD EPYC, Intel Xeon).", "HSE06 single point, 4 runs (164 atoms): 377 to 1,376 s each on 16 vCPUs (AMD EPYC, Intel Xeon)."]}